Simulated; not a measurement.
{"formula": "C15H12CrN2O2S2", "space_group": "P-1", "property": "relaxed structure and formation energy", "method": {"name": "r²SCAN+rVV10", "program": "dft", "known_error": "On molecular and organic crystals with hydrogen in our tests, none with a Hubbard U, it put 14 formation energies 0.1 eV per atom below their measured enthalpies, and made volumes 5% too small, on average. Its competing phases and elements may have used any of our builds. Put on one zero, their energies agreed within 0.13 meV per atom in nine of ten, but about one magnetic run in fifty ended in another state."}, "notes": ["The hull is built from a list of measured and predicted phases of these elements, in the same method. Most of those were relaxed by a learned potential and then loosely by DFT, which in a few left the potential's cell as it was.", "In our tests the cohesive energies of 22 transition metals missed by 0.4 eV per atom on average, and a compound carries its elements' errors in proportion.", "The formation energy leaves out zero-point energy, which matters with so much hydrogen.", "The cohesive energy is relative to free atoms, and not to free molecules.", "An organic compound can lie far above the hull and still keep, since its bonds change only over high barriers.", "The groups are judged by their atoms' distances, and leave out bonds to metals.", "A label such as N1 counts that element's sites, in the structure's order.", "Our list of phases has no other structure of this formula, so none was compared.", "In a crystal of molecules, the gap in r²SCAN+rVV10 was typically 35 to 45% narrower than by G₀W₀ in our tests."], "values": {"formation_energy_eV_per_atom": -0.081, "energy_above_hull_meV_per_atom": 306, "cohesive_energy_eV_per_atom": 5.05, "band_gap_eV": 2.15, "gap_is_direct": false, "least_direct_gap_eV": 2.18, "density_g_per_cm3": 1.69, "volume_Å3_per_atom": 10.64, "magnetic_order": "none", "covalent_groups_of_non_metals_per_formula_unit": {"C8H7N2S2": 1, "C5H5": 1, "CO": 2}, "dimensions_of_bonding": 0, "is_polar": false, "nearest_neighbours_Å": {"H–C": 1.08, "C–O": 1.16, "N–C": 1.34, "C–C": 1.38, "N–S": 1.63, "Cr–C": 1.81}, "neighbours": {"N1 and N2": "1 C at 1.34 Å and 1 S at 1.63 Å (C–N–S 114 to 115°)", "H1, H2, H3, H4, H5, H6, H7, H8, H9, H10, H11 and H12": "1 C at 1.08 to 1.09 Å", "Cr": "7 C (2 at 1.81 to 1.82 and 5 at 2.16 to 2.23 Å, the nearest two 81° apart) and 2 S at 2.34 Å", "C1": "2 N at 1.34 Å and 1 C at 1.47 Å", "C2, C5, C6, C10 and C11": "1 H at 1.08 Å, 2 C at 1.42 to 1.43 Å (C–C–C 108°) and 1 Cr at 2.16 to 2.23 Å", "C3 and C4": "1 O at 1.16 Å and 1 Cr at 1.81 to 1.82 Å (O–C–Cr 177 to 179°)", "C7 and C15": "3 C at 1.40 to 1.50 Å", "C8, C9, C12 and C13": "1 H at 1.08 Å and 2 C at 1.38 to 1.40 Å (C–C–C 120 to 121°)", "C14": "3 H at 1.09 Å and 1 C at 1.50 Å", "O1 and O2": "1 C at 1.16 Å", "S1 and S2": "1 N at 1.63 Å, 1 S at 2.13 Å and 1 Cr at 2.34 Å"}, "lowest_mixture_of_other_formulas": [{"formula": "C", "share_of_atoms": 0.426}, {"formula": "(NH4)2S", "space_group": "Fm-3m", "share_of_atoms": 0.283, "formation_energy_eV_per_atom": -0.377, "structure_is_from": "OQMD"}, {"formula": "Cr(OH)3", "space_group": "R-3", "share_of_atoms": 0.137, "formation_energy_eV_per_atom": -1.597, "structure_is_by_analogy": true}, {"formula": "CH4", "space_group": "I-43m", "share_of_atoms": 0.073, "formation_energy_eV_per_atom": -0.258, "structure_is_from": "the Materials Project"}, {"formula": "(NH4)2S5", "space_group": "P2_1/c", "share_of_atoms": 0.055, "formation_energy_eV_per_atom": -0.3, "structure_is_from": "the Materials Project"}, {"formula": "Cr2S3", "space_group": "R-3", "share_of_atoms": 0.025, "formation_energy_eV_per_atom": -1.059, "structure_is_from": "the Materials Project"}], "energy_above_that_mixture_meV_per_atom": 306}, "structure": {"cell": {"a": 7.618, "b": 9.679, "c": 11.526, "alpha": 67.3, "beta": 85.83, "gamma": 67.87}, "sites": [["N", "2i", 0.0101, 0.1194, 0.3624], ["N", "2i", 0.0387, 0.7685, 0.8588], ["H", "2i", 0.0347, 0.5371, 0.2809], ["H", "2i", 0.1293, 0.2232, 0.9426], ["H", "2i", 0.1446, 0.4067, 0.0409], ["H", "2i", 0.1661, 0.3848, 0.5355], ["H", "2i", 0.2739, 0.1572, 0.4408], ["H", "2i", 0.291, 0.5672, 0.73], ["H", "2i", 0.3533, 0.5507, 0.0346], ["H", "2i", 0.4307, -0.0011, 0.8967], ["H", "2i", 0.4541, 0.0968, 0.6469], ["H", "2i", 0.426, 0.4001, 0.8659], ["H", "2i", 0.4814, 0.407, 0.7126], ["H", "2i", 0.4866, 0.3011, 0.4335], ["Cr", "2i", 0.0683, 0.1365, 0.7371], ["C", "2i", 0.0553, 0.1984, 0.2484], ["C", "2i", 0.0889, 0.3545, 0.7326], ["C", "2i", 0.1213, 0.874, 0.1596], ["C", "2i", 0.1327, 0.7522, 0.3827], ["C", "2i", 0.1766, 0.2284, 0.8508], ["C", "2i", 0.1944, 0.3131, 0.6356], ["C", "2i", 0.1964, 0.2709, 0.2415], ["C", "2i", 0.221, 0.3816, 0.127], ["C", "2i", 0.2944, 0.242, 0.3519], ["C", "2i", 0.3357, 0.1106, 0.8265], ["C", "2i", 0.3466, 0.1619, 0.6939], ["C", "2i", 0.3381, 0.4632, 0.1239], ["C", "2i", 0.4115, 0.3236, 0.3477], ["C", "2i", 0.4342, 0.4796, 0.7699], ["C", "2i", 0.4356, 0.4359, 0.2335], ["O", "2i", 0.2442, 0.8804, 0.0947], ["O", "2i", 0.2642, 0.6786, 0.4556], ["S", "2i", 0.1526, 0.9522, 0.6381], ["S", "2i", 0.1929, 0.8537, 0.8388]], "relaxed_in": "r²SCAN+rVV10", "before_relaxation": {"source": "a measured one from the Crystallography Open Database", "space_group": "P-1", "cell": {"a": 7.722, "b": 9.778, "c": 11.717, "alpha": 67.52, "beta": 86.12, "gamma": 69.23}, "sites": [["N", "2i", 0.0112, 0.1181, 0.3611], ["N", "2i", 0.0371, 0.7721, 0.8565], ["H", "2i", 0.0251, 0.5437, 0.2845], ["H", "2i", 0.1232, 0.2396, 0.9274], ["H", "2i", 0.1551, 0.4, 0.0563], ["H", "2i", 0.1666, 0.3775, 0.5466], ["H", "2i", 0.2833, 0.1626, 0.4243], ["H", "2i", 0.3043, 0.5616, 0.7578], ["H", "2i", 0.3503, 0.5345, 0.0508], ["H", "2i", 0.4066, 0.0286, 0.8895], ["H", "2i", 0.4322, 0.1135, 0.6549], ["H", "2i", 0.448, 0.4013, 0.8515], ["H", "2i", 0.4558, 0.4446, 0.7069], ["H", "2i", 0.4806, 0.2959, 0.4167], ["Cr", "2i", 0.0642, 0.1372, 0.7376], ["C", "2i", 0.0544, 0.1964, 0.2491], ["C", "2i", 0.0811, 0.3565, 0.7296], ["C", "2i", 0.123, 0.8791, 0.1579], ["C", "2i", 0.1367, 0.7578, 0.3798], ["C", "2i", 0.1631, 0.2384, 0.8455], ["C", "2i", 0.1867, 0.3134, 0.6368], ["C", "2i", 0.1946, 0.2697, 0.2421], ["C", "2i", 0.2192, 0.3798, 0.1298], ["C", "2i", 0.2956, 0.2384, 0.3484], ["C", "2i", 0.3194, 0.1238, 0.8247], ["C", "2i", 0.333, 0.17, 0.6962], ["C", "2i", 0.3374, 0.459, 0.1266], ["C", "2i", 0.4142, 0.3178, 0.3436], ["C", "2i", 0.4311, 0.4871, 0.7713], ["C", "2i", 0.4374, 0.4297, 0.2325], ["O", "2i", 0.2424, 0.8858, 0.095], ["O", "2i", 0.2646, 0.6902, 0.4494], ["S", "2i", 0.1491, 0.956, 0.64], ["S", "2i", 0.1889, 0.8601, 0.8355]]}}, "measured": ["Measured at 223 K: a = 7.722 Å, b = 9.778 Å, c = 11.717 Å, α = 67.52°, β = 86.12° and γ = 69.23° (Inorganic Chemistry, 2008; COD 4304581). The relaxed volume is 5.0% smaller. In the measured cell, the relaxed fractional coordinates put every atom but H within 0.14 Å of its measured place, and every H within 0.34 Å. A measured place of H is often rough, above all where it was found with X-rays, which hardly see H and put it too near the atom that it is bonded to."], "notes_on_the_results": {"notes": ["DFT reaches this structure both by itself and after a learned potential has taken the relaxation's first steps. No distortion of lower symmetry was looked for, except any that an order of spins or orbitals brings, so the crystal may be unstable against one.", "Its volume ends 5% smaller than in the measured structure from which it began. The calculation leaves out thermal and zero-point expansion.", "The strongest bonds, judged by their lengths, form separate CrC₁₅O₂N₂H₁₂S₂ groups, and the shortest contact between those is H–H at 2.23 Å. Between atoms other than H it is N–S at 3.02 Å.", "The formation energy is relative to N₂ molecules, H₂ molecules, antiferromagnetic bcc Cr, graphite, O₂ molecules and orthorhombic S₈.", "No moments survive from a start with parallel spins.", "The band gap is indirect, from Γ to the zone-boundary point k = (0.5, 0, 0). The least direct gap lies at the zone-boundary point k = (0.5, 0, 0). Here k is in the reciprocal axes of the conventional cell."]}, "run_times": {"relaxation_and_ground_state": ["The learned potential PET-OMat, first guess at the structure, which DFT may not use (68 atoms): 38 s on 4 vCPUs (Intel Xeon).", "r²SCAN+rVV10 single point, 2 runs (68 atoms, spin-polarised): 29 s (18 k-points) and 31 s (12 k-points) on 16 vCPUs (Intel Xeon).", "r²SCAN+rVV10 relaxation, 4 runs (68 atoms): from 20 s (18 k-points, 2 steps) to 2.0 min (12 k-points, 19 steps) on 16 vCPUs (Intel Xeon), summing to 4.0 min.", "r²SCAN+rVV10 single point with band energies, 2 runs (68 atoms, 18 k-points): 37 s (bands at 33 k-points) and 71 s (bands at 95 k-points) on 16 vCPUs (Intel Xeon).", "Together these used 1.9 vCPU-hours."]}}